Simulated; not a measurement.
{"formula": "MgCoZn", "space_group": "Imma", "property": "plasma frequency and Fermi velocity", "method": {"name": "r²SCAN", "program": "The DFT code and BoltzTraP2 26.3.1", "known_error": "In our tests on 28 metals, its plasma frequencies missed the measured ones by 13% in the median and were mostly too high, most of all in the magnets Fe and FeSn, at 1.7 and 2.6 times the measured."}, "notes": ["BoltzTraP2 interpolated the bands from 756 irreducible k-points. The sums over the Fermi surface are at 300 K, without spin–orbit coupling. The plasma frequency is Drude's, unscreened. All electrons are taken to have one mean free path λ, which isn't calculated. Correlations that make electrons heavier are left out.", "These are the figures of the magnetic order that is given, and can change much with that order.", "The remaining notes are on the crystal's structure and ground state.", "r²SCAN can give a metal moments that are too large, or that the real one lacks, and can choose the wrong order."], "caution": "The crystal's structure or ground state is in some doubt; see the notes after the results.", "structure": {"cell": {"a": 4.919, "b": 5.04, "c": 6.987}, "sites": [["Mg", "4e", 0, 0.25, 0.6165], ["Co", "4c", 0.25, 0.25, 0.25], ["Zn", "4a", 0, 0, 0]], "relaxed_in": "r²SCAN", "starting_structure": "a calculated one from the Materials Project"}, "values": {"plasma_frequency_eV": 2.1, "rms_fermi_velocity_1e5_m_per_s": 2.69, "resistivity_times_mean_free_path_1e-16_ohm_m2": 34.0, "lowest_plasma_frequency_eV": 1.98, "highest_plasma_frequency_eV": 2.27, "resistivity_times_mean_free_path_along_best_axis_1e-16_ohm_m2": 30.0, "resistivity_times_mean_free_path_along_worst_axis_1e-16_ohm_m2": 38.2}, "ground_state": {"method": "r²SCAN", "program": "dft", "energy_above_hull_meV_per_atom": 0, "magnetic_order": "antiferromagnetic"}, "notes_on_the_results": {"notes": ["The plasma frequency is 2.27 eV along b, 2.02 along c and 1.98 along a, with a root mean square of 2.10. On their own k-mesh, these sums have 0.34 states per eV and atom at the Fermi level.", "The resistivity times λ is 30.0 × 10⁻¹⁶ Ω m² along b, 34.8 along a and 38.2 along c, with a harmonic mean of 34.0.", "The remaining notes are on the crystal's structure and ground state.", "In its magnetic order, a distortion shifts atoms by up to 0.02 Å, which is averaged out in the structure that is given."]}, "run_times": {"this_property": ["r²SCAN single point with band energies, 8 runs (24 atoms, 256 k-points, spin-polarised): from 61 s (bands at 54 k-points) to 2.7 min (bands at 378 k-points) on 16 vCPUs (AMD EPYC), summing to 14 min.", "BoltzTraP2, band interpolation and Boltzmann transport, 4 runs (24 atoms, 20 bands): from 3 s (54 irreducible k-points) to 8 s (756 irreducible k-points) on 4 vCPUs (Intel Xeon), summing to 20 s.", "Together these used 3.8 vCPU-hours."]}}